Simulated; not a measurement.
{"formula": "CuAlOSe", "space_group": "P4/nmm", "property": "plasma frequency and Fermi velocity", "method": {"name": "r²SCAN", "program": "The DFT code and BoltzTraP2 26.3.1", "known_error": "In our tests on 28 metals, its plasma frequencies missed the measured ones by 13% in the median and were mostly too high, most of all in the magnets Fe and FeSn, at 1.7 and 2.6 times the measured."}, "notes": ["BoltzTraP2 interpolated the bands from 192 irreducible k-points. The sums over the Fermi surface are at 300 K, without spin–orbit coupling. The plasma frequency is Drude's, unscreened. All electrons are taken to have one mean free path λ, which isn't calculated. Correlations that make electrons heavier are left out.", "The remaining notes are on the crystal's structure and ground state.", "r²SCAN puts Cu's and Ag's filled d levels too high, so such a compound's gap is typically 0.6 to 1.1 eV too narrow, and can close."], "values": {"plasma_frequency_eV": 2.0, "rms_fermi_velocity_1e5_m_per_s": 2.93, "resistivity_times_mean_free_path_1e-16_ohm_m2": 40.2, "lowest_plasma_frequency_eV": 1.0, "highest_plasma_frequency_eV": 2.34, "resistivity_times_mean_free_path_along_best_axis_1e-16_ohm_m2": 30.0, "resistivity_times_mean_free_path_along_worst_axis_1e-16_ohm_m2": 125}, "structure": {"origin_choice": 2, "cell": {"a": 3.521, "c": 8.746}, "sites": [["Cu", "2a", 0.75, 0.25, 0], ["Al", "2c", 0.25, 0.25, 0.4087], ["O", "2b", 0.75, 0.25, 0.5], ["Se", "2c", 0.25, 0.25, 0.7985]], "relaxed_in": "r²SCAN", "starting_structure": "a calculated one from the Open Quantum Materials Database"}, "ground_state": {"method": "r²SCAN", "program": "dft", "energy_above_hull_meV_per_atom": 447, "magnetic_order": "none"}, "notes_on_the_results": {"notes": ["The plasma frequency is 2.34 eV in the ab plane and 1.00 along c, with a root mean square of 2.00. On their own k-mesh, these sums have 0.24 states per eV and atom at the Fermi level.", "The resistivity times λ is 30.0 × 10⁻¹⁶ Ω m² in the ab plane and 125 along c, with a harmonic mean of 40.2."]}, "run_times": {"this_property": ["r²SCAN single point with band energies, 2 runs (8 atoms, 384 k-points): 10 s (bands at 84 k-points) and 14 s (bands at 192 k-points) on 4 vCPUs (AMD EPYC).", "r²SCAN single point with band energies (8 atoms, 384 k-points, bands at 320 k-points): 13 s on 16 vCPUs (AMD EPYC).", "BoltzTraP2, band interpolation and Boltzmann transport, 2 runs (8 atoms, 4 bands): 4 s (84 irreducible k-points) and 4 s (192 irreducible k-points) on 4 vCPUs (AMD EPYC).", "Together these used 5.6 vCPU-minutes."]}}